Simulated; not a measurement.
{"formula": "HfZrCoIr", "space_group": "F-43m", "property": "optical response and colour of a metal", "method": {"name": "r²SCAN", "program": "dft", "known_error": "In our tests on 21 metals, its reflectance near 633 nm missed the measured one by 4 percentage points in the median, but by 19 to 28 in copper, TiN and AuAl₂, and in an earlier test by 38 in VN."}, "notes": ["The spectrum is that of independent particles, without local fields or spin–orbit coupling. The free electrons' damping isn't calculated, but taken as 0.1 eV. The transitions between bands are smeared by 0.1 eV, and their lifetimes, which would smooth peaks and dips, are left out.", "A reflectance is a flat surface's at normal incidence, and the colour is that of its mirror reflection in daylight. They and ε are means over polarisations. The film is free-standing and has that mean ε, and the sunlight is AM1.5G. The sphere is far smaller than the wavelength, and a value for a range is a mean over photon energy. The dip is the lowest clear local minimum from 390 to 750 nm, and its place is only rough.", "These are the figures of the magnetic order that is given, and can change much with that order. The plasma energy and colour can be far off if the moments are false.", "The lowest plasmon is taken as the first energy at which ε₁ rises through zero with an ε₂ under 2, or under 5 if that zero is sharp. The strongest peak of energy loss can lie far higher. Over 8 eV ε₁ often grazes zero, so the plasmon can be many eV wide, and another zero could have counted. Its energy hasn't been tested against measurement.", "The remaining notes are on the crystal's structure and ground state.", "r²SCAN puts the magnetic metals Cr, Fe and Co too low in energy beside many of their compounds, so one that has been made can seem unstable, most of all where that element is among its competing phases.", "r²SCAN can give a metal moments that are too large, or that the real one lacks, and can choose the wrong order."], "caution": "The crystal's structure or ground state is in some doubt; see the notes after the results.", "values": {"unscreened_plasma_energy_of_free_electrons_eV": 4.06, "lowest_plasmon_eV": 14.98, "interband_onset_eV": null, "reflectance_percent": {"450 nm": 44, "550 nm": 44, "633 nm": 43, "650 nm": 43}, "permittivity_at_633_nm": {"ε1": 6.0, "ε2": 14}, "dip_in_reflectance": {"wavelength_nm": 620, "reflectance_percent": 43}, "interband_ε2": {"0.5 eV": 48, "0.75 eV": 38, "1 eV": 26, "1.25 eV": 22, "1.5 eV": 16, "2 eV": 14, "3 eV": 15, "5 eV": 13}, "colour_CIELAB": {"L*": 72, "a*": 0, "b*": 0, "C*": 0}, "sunlight_absorbed_by_an_opaque_piece_percent": 49, "daylight_through_a_10_nm_film_percent": 29, "absorption_of_a_small_sphere_in_water_um2_per_um3": {"400 to 700 nm": 12, "700 to 1350 nm": 7.0}, "mean_interband_ε2_from_800_to_2500_nm": 29}, "structure": {"cell": {"a": 6.49}, "sites": [["Hf", "4a", 0, 0, 0], ["Zr", "4b", 0.5, 0.5, 0.5], ["Co", "4c", 0.25, 0.25, 0.25], ["Ir", "4d", 0.75, 0.75, 0.75]], "relaxed_in": "r²SCAN", "starting_structure": "a calculated one from the Alexandria database"}, "ground_state": {"method": "r²SCAN", "program": "dft", "energy_above_hull_meV_per_atom": 7, "magnetic_order": "ferromagnetic", "kind_of_order_is_decided_in_this_method": false}, "notes_on_the_results": {"notes": ["The mean ε₁ first rises through zero at 1.46 eV, but with an ε₂ of 18 that is too damped to count as a plasmon. The lowest zero that is sharp, or has little loss, is the plasmon at 14.98 eV.", "The mean ε₂ of the transitions between bands is already over 1 at 0.3 eV, the lowest energy that is looked at, so no onset is given. A clear window, in which it stays under 1 just above the plasmon, is looked for only where the plasmon lies under 5 eV.", "The absorption of a small sphere of it in water has no strong, clear peak between 0.5 and 5 eV, but rises to 37 μm² per μm³ by 5 eV. The sphere's plasmon needs ε₁ near −3.5 and a small ε₂.", "The remaining notes are on the crystal's structure and ground state.", "The magnetic order is undecided, since the lowest states are too close to rank with confidence."]}, "run_times": {"this_property": ["r²SCAN single point with independent-particle optics (4 atoms, 3,456 k-points, 79 bands, k·p interpolation between the k-points, spin-polarised): 2.0 min on 4 vCPUs (AMD EPYC)."]}}